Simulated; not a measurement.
{"formula": "NdNiGe2", "space_group": "Cmcm", "property": "Bader charges", "method": {"name": "r²SCAN, with Bader's analysis of the density", "program": "our DFT code", "known_error": "In our tests on ten compounds of lanthanides with 4f in the core, our DFT code's charge on the lanthanide was 0.03 to 0.08 e higher than VASP's, and no other element's differed by more."}, "notes": ["Sites are numbered by element in the order of the structure's list, and are given only where an element's atoms differ by 0.05 e or more.", "A Bader charge is not an oxidation state: in a salt it's usually smaller, and in an alloy it also counts how the atoms share the space.", "Our own script averages the atoms' charges, and gives any maximum of the density on a bond between two like atoms of a non-metal or metalloid to those atoms.", "Electrons between the atoms, as in an electride, count as an atom's unless the density has a maximum there.", "The remaining notes are on the crystal's structure and ground state.", "Nd is calculated as trivalent, with its 4f electrons held in the core, so their moment and levels are left out. Its PAW file is pslibrary's, regenerated with an added f projector that was set by agreement with VASP."], "values": {"mean_charges_e": {"Nd": 1.54, "Ni": -0.5, "Ge": -0.52}, "charges_of_unlike_sites_e": {"Ge1": -0.77, "Ge2": -0.27}, "mean_basin_volumes_Å3": {"Nd": 19.7, "Ni": 14.3, "Ge": 20.1}}, "structure": {"cell": {"a": 4.234, "b": 16.687, "c": 4.197}, "sites": [["Nd", "4c", 0, 0.1084, 0.25], ["Ni", "4c", 0, 0.3178, 0.25], ["Ge", "4c", 0, 0.4571, 0.25], ["Ge", "4c", 0, 0.7496, 0.25]], "relaxed_in": "r²SCAN", "starting_structure": "a calculated one from the Materials Project"}, "ground_state": {"method": "r²SCAN", "program": "our DFT code", "energy_above_hull_meV_per_atom": 0, "magnetic_order_without_4f_moments": "none"}, "run_times": {"this_property": ["Our DFT code, r²SCAN single point with Bader charges (8 atoms, 576 k-points): 34 s on 4 vCPUs (AMD EPYC)."]}}